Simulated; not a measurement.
{"formula": "Cu2SnTe4", "space_group": "I-42m", "property": "plasma frequency and Fermi velocity", "method": {"name": "r²SCAN+rVV10", "program": "The DFT code and BoltzTraP2 26.3.1", "known_error": "In our tests on 28 metals, its plasma frequencies missed the measured ones by 13% in the median and were mostly too high, most of all in the magnets Fe and FeSn, at 1.7 and 2.6 times the measured."}, "notes": ["BoltzTraP2 interpolated the bands from 105 irreducible k-points. The sums over the Fermi surface are at 300 K, without spin–orbit coupling. The plasma frequency is Drude's, unscreened. All electrons are taken to have one mean free path λ, which isn't calculated. Correlations that make electrons heavier are left out."], "structure": {"cell": {"a": 5.975, "c": 11.191}, "sites": [["Cu", "4d", 0, 0.5, 0.25], ["Sn", "2a", 0, 0, 0], ["Te", "8i", 0.2162, 0.2162, 0.372]], "relaxed_in": "r²SCAN+rVV10", "starting_structure": "a calculated one from the Alexandria database"}, "values": {"plasma_frequency_eV": 3.55, "rms_fermi_velocity_1e5_m_per_s": 4.99, "resistivity_times_mean_free_path_1e-16_ohm_m2": 20.9, "lowest_plasma_frequency_eV": 3.45, "highest_plasma_frequency_eV": 3.74, "resistivity_times_mean_free_path_along_best_axis_1e-16_ohm_m2": 19.6, "resistivity_times_mean_free_path_along_worst_axis_1e-16_ohm_m2": 21.7}, "ground_state": {"method": "r²SCAN+rVV10", "program": "dft", "energy_above_hull_meV_per_atom": 57, "magnetic_order": "none"}, "notes_on_the_results": {"notes": ["The plasma frequency is 3.45 eV in the ab plane and 3.74 along c, with a root mean square of 3.55. On their own k-mesh, these sums have 0.55 states per eV and atom at the Fermi level.", "The resistivity times λ is 21.7 × 10⁻¹⁶ Ω m² in the ab plane and 19.6 along c, with a harmonic mean of 20.9."]}, "run_times": {"this_property": ["r²SCAN+rVV10 single point with band energies (7 atoms, 245 k-points, bands at 50 k-points): 27 s on 4 vCPUs (Intel Xeon).", "r²SCAN+rVV10 single point with band energies, 2 runs (7 atoms, 245 k-points): 10 s (bands at 105 k-points) and 33 s (bands at 320 k-points) on 16 vCPUs (AMD EPYC).", "BoltzTraP2, band interpolation and Boltzmann transport, 2 runs (7 atoms, 4 bands): 4 s (105 irreducible k-points) and 5 s (50 irreducible k-points) on 4 vCPUs (AMD EPYC).", "Together these used 14 vCPU-minutes."]}}